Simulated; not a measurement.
{"formula": "TaNbRh2", "space_group": "P4/mmm", "property": "optical response and colour of a metal", "method": {"name": "r²SCAN", "program": "dft", "known_error": "In our tests on 21 metals, its reflectance near 633 nm missed the measured one by 4 percentage points in the median, but by 19 to 28 in copper, TiN and AuAl₂, and in an earlier test by 38 in VN."}, "notes": ["The spectrum is that of independent particles, without local fields or spin–orbit coupling. The free electrons' damping isn't calculated, but taken as 0.1 eV. The transitions between bands are smeared by 0.1 eV, and their lifetimes, which would smooth peaks and dips, are left out.", "A reflectance is a flat surface's at normal incidence, and the colour is that of its mirror reflection in daylight. They and ε are means over polarisations. The film is free-standing and has that mean ε, and the sunlight is AM1.5G. The sphere is far smaller than the wavelength, and a value for a range is a mean over photon energy.", "The lowest plasmon is taken as the first energy at which ε₁ rises through zero with an ε₂ under 2, or under 5 if that zero is sharp. The strongest peak of energy loss can lie far higher. Over 8 eV ε₁ often grazes zero, so the plasmon can be many eV wide, and another zero could have counted. Its energy hasn't been tested against measurement."], "structure": {"cell": {"a": 4.034, "c": 3.838}, "sites": [["Ta", "1a", 0, 0, 0], ["Nb", "1c", 0.5, 0.5, 0], ["Rh", "2e", 0, 0.5, 0.5]], "relaxed_in": "r²SCAN", "starting_structure": "a calculated one from the Alexandria database"}, "values": {"unscreened_plasma_energy_of_free_electrons_eV": 7.49, "least_unscreened_plasma_energy_over_polarisations_eV": 7.4, "polarisation_of_plasmon_and_onset": "none, as they are those of the mean ε", "lowest_plasmon_eV": 10.05, "interband_onset_eV": null, "reflectance_percent": {"450 nm": 60, "550 nm": 63, "633 nm": 57, "650 nm": 56}, "permittivity_at_633_nm": {"ε1": 8.2, "ε2": 33}, "interband_ε2": {"0.5 eV": 43, "0.75 eV": 25, "1 eV": 20, "1.25 eV": 17, "1.5 eV": 17, "2 eV": 34, "3 eV": 19, "5 eV": 13}, "colour_CIELAB": {"L*": 83, "a*": -3, "b*": 2, "C*": 3}, "sunlight_absorbed_by_an_opaque_piece_percent": 35, "daylight_through_a_10_nm_film_percent": 13, "width_of_hyperbolic_range_eV": 0.0, "absorption_of_a_small_sphere_in_water_um2_per_um3": {"400 to 700 nm": 10, "700 to 1350 nm": 5.7}, "mean_interband_ε2_from_800_to_2500_nm": 22}, "ground_state": {"method": "r²SCAN", "program": "dft", "energy_above_hull_meV_per_atom": 33, "magnetic_order": "none"}, "notes_on_the_results": {"notes": ["The free electrons' plasma energy is 7.49 eV (7.4 across c and 7.7 along c). The mean ε₁ first rises through zero at 1.51 eV, but with an ε₂ of 19 that is too damped to count as a plasmon. The lowest zero that is sharp, or has little loss, is the plasmon at 10.05 eV.", "Up to 8 eV, the mean ε₂ of the transitions between bands has a local peak of 36 at 2.1 eV. It is already over 1 at 0.3 eV, the lowest energy that is looked at, so no onset is given. A clear window, in which it stays under 1 just above the plasmon, is looked for only where the plasmon lies under 5 eV.", "At 633 nm, by axis, ε is 7.9 + 39i across c and 8.8 + 19i along c. Depending on the polarisation, it reflects 62% across c and 48% along c, a contrast of 13 points by the unrounded values.", "Between 0.5 and 5 eV, a small sphere of it in water absorbs with its most prominent peak at 1.47 eV, where its cross-section for each volume is 9.4 μm² per μm³ and ε is −4.3 + 11i for the polarisation that absorbs most. By 5 eV that cross-section has risen further, to 42. The sphere's plasmon needs ε₁ near −3.5 and a small ε₂.", "From 3.04 eV to 4.57 eV, ε₁ is negative for one polarisation and positive for another, and that is the widest of several such stretches. But to count as hyperbolic it has to be larger in size than ε₂ in both, and no such range is 0.05 eV wide. Within that stretch it comes nearest at 3.56 eV, where ε is −6.9 + 15i across c and 4.3 + 14i along c."]}, "run_times": {"this_property": ["r²SCAN single point with independent-particle optics (4 atoms, 972 k-points, 72 bands, k·p interpolation between the k-points): 52 s on 4 vCPUs (AMD EPYC)."]}}